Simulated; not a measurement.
{"formula": "Tl4Cu3F10", "space_group": "I4/mmm", "property": "band gap", "method": {"name": "HSE06, without phonons or spin–orbit coupling", "program": "dft", "known_error": "In our tests HSE06 and r²SCAN disagreed on which magnets are half-metals, as on Co₂MnSi and Co₂FeSi, and we have no test of one spin's gap against measurement."}, "notes": ["HSE06 exaggerates a metal's splitting of the spins, and can make a half-metal of one that really has no such gap, or no moments.", "The calculation keeps the crystal's symmetry, so it could miss a gap that needs orbitals or charges to order, or atoms to pair.", "The remaining notes are on the crystal's structure and ground state.", "Without a U, r²SCAN can turn an insulating oxide or halide with moments into a metal.", "r²SCAN can give a metal moments that are too large, or that the real one lacks, and can choose the wrong order."], "caution": "The crystal's structure or ground state is in some doubt; see the notes after the results.", "values": {"band_gap_eV": 0.0, "gap_of_one_spin_eV": 4.55, "sizes_of_the_largest_moments_within_atomic_spheres_μB": {"Cu": 0.86}}, "structure": {"cell": {"a": 4.094, "c": 30.555}, "sites": [["Tl", "4e", 0, 0, 0.2979], ["Tl", "4e", 0, 0, 0.4317], ["Cu", "2a", 0, 0, 0], ["Cu", "4e", 0, 0, 0.1363], ["F", "4c", 0, 0.5, 0], ["F", "4e", 0, 0, 0.0735], ["F", "4e", 0, 0, 0.1985], ["F", "8g", 0, 0.5, 0.138]], "relaxed_in": "r²SCAN", "starting_structure": "a calculated one from the Alexandria database"}, "ground_state": {"method": "r²SCAN", "program": "dft", "energy_above_hull_meV_per_atom": 23, "band_gap_eV": 0.0, "band_gap_with_spin_orbit_eV": 0.0, "magnetic_order": "ferromagnetic", "kind_of_order_is_decided_in_this_method": false}, "notes_on_the_results": {"notes": ["It is a half-metal in HSE06: the majority spin has a gap of 4.55 eV, with the Fermi level about 0.7 eV above the gap's lower edge.", "In r²SCAN it is a half-metal too.", "The remaining notes are on the crystal's structure and ground state.", "The magnetic order is undecided, since the lowest states are too close to rank with confidence.", "The Cu ions lie on a symmetry axis and, by a rough count from the net moment, may have their d level partly filled, and no run started from a Jahn–Teller distortion that alternates from ion to ion. So r²SCAN could have missed a gap that needs such a distortion, or an order of the orbitals or charges."]}, "run_times": {"this_property": ["HSE06 single point with band energies (17 atoms, 81 k-points, bands at 4 k-points, spin-polarised): 2.4 min on 16 vCPUs (Intel Xeon).", "HSE06 single point with band energies (17 atoms, 81 k-points, bands at 4 k-points, spin-polarised): 1.7 min on 32 vCPUs (Intel Xeon).", "PBEsol+U single point, 2 runs (17 atoms, 25 k-points, spin-polarised): 16 to 17 s each on 4 vCPUs (Intel Xeon).", "PBEsol+U search for the lowest filling of the orbitals (17 atoms, 25 k-points, spin-polarised, light settings): 49 s on 4 vCPUs (Intel Xeon).", "Together these used 99 vCPU-minutes."]}}